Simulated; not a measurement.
{"formula": "Mg5SeS4", "space_group": "I4/mmm", "property": "infrared spectrum", "method": {"name": "r²SCAN, from the harmonic vibrations at Γ and the Born charges", "program": "dft", "known_error": "In our tests of r²SCAN on 200 measured infrared and Raman lines of 41 crystals, half of the frequencies were within 1.6% and nine in ten within 7%, soft ones worst, but no intensity was compared with a measurement."}, "notes": ["By symmetry, the optical modes are 4A1g + 4Eg, seen in Raman spectra alone; and 5A2u + 5Eu, seen in infrared spectra alone.", "The lines are at their harmonic, transverse frequencies. Stability away from Γ wasn't calculated. Intensities are areas, averaged over directions and for a mole of the formula as it's written. A relative one has the largest as 100, and is null where symmetry forbids the line. Brackets give the direction of the field that is absorbed. Only the main shares of the kinetic energy are given. A line with no motion named may still stretch bonds.", "The remaining notes are on the crystal's structure and ground state.", "The gap in r²SCAN is typically 20 to 30% too narrow, by our tests."], "values": {"infrared_active_lines": 10, "strongest_line_cm-1": 212, "its_intensity_km_per_mol": 3051, "total_intensity_km_per_mol": 5468, "highest_polar_longitudinal_frequency_cm-1": 406, "lines": [{"frequency_cm-1": 83, "symmetry": "Eu (⊥ c)", "relative_intensity": 0, "raman_active": false, "kinetic_energy": "Se 47%, Mg 34%, S 20%"}, {"frequency_cm-1": 97, "symmetry": "Eg", "relative_intensity": null, "raman_active": true, "kinetic_energy": "Mg 54%, S 46%"}, {"frequency_cm-1": 121, "symmetry": "Eu (⊥ c)", "relative_intensity": 0, "raman_active": false, "kinetic_energy": "Mg 60%, S 35%"}, {"frequency_cm-1": 131, "symmetry": "Eg", "relative_intensity": null, "raman_active": true, "kinetic_energy": "Mg 66%, S 34%"}, {"frequency_cm-1": 150, "symmetry": "A2u (∥ c)", "relative_intensity": 1, "raman_active": false, "kinetic_energy": "Se 58%, Mg 26%, S 16%"}, {"frequency_cm-1": 167, "symmetry": "A2u (∥ c)", "relative_intensity": 12, "raman_active": false, "kinetic_energy": "Mg 84%"}, {"frequency_cm-1": 173, "symmetry": "A1g", "relative_intensity": null, "raman_active": true, "kinetic_energy": "S 55%, Mg 45%"}, {"frequency_cm-1": 212, "symmetry": "Eu (⊥ c)", "relative_intensity": 100, "raman_active": false, "kinetic_energy": "Mg 54%, S 46%", "motion": "stretches Mg–S"}, {"frequency_cm-1": 220, "symmetry": "Eg", "relative_intensity": null, "raman_active": true, "kinetic_energy": "S 54%, Mg 46%", "motion": "stretches Mg–S"}, {"frequency_cm-1": 225, "symmetry": "A1g", "relative_intensity": null, "raman_active": true, "kinetic_energy": "Mg 82%, S 18%"}, {"frequency_cm-1": 231, "symmetry": "Eu (⊥ c)", "relative_intensity": 5, "raman_active": false, "kinetic_energy": "S 60%, Mg 40%", "motion": "stretches Mg–S"}, {"frequency_cm-1": 241, "symmetry": "Eg", "relative_intensity": null, "raman_active": true, "kinetic_energy": "S 66%, Mg 34%", "motion": "stretches Mg–S"}, {"frequency_cm-1": 243, "symmetry": "A2u (∥ c)", "relative_intensity": 40, "raman_active": false, "kinetic_energy": "Mg 63%, S 37%"}, {"frequency_cm-1": 258, "symmetry": "A2u (∥ c)", "relative_intensity": 0, "raman_active": false, "kinetic_energy": "S 48%, Mg 41%", "motion": "stretches Mg–S"}, {"frequency_cm-1": 264, "symmetry": "Eu (⊥ c)", "relative_intensity": 13, "raman_active": false, "kinetic_energy": "Mg 75%, Se 24%", "motion": "stretches Mg–Se"}, {"frequency_cm-1": 300, "symmetry": "A1g", "relative_intensity": null, "raman_active": true, "kinetic_energy": "S 81%, Mg 19%", "motion": "stretches Mg–S"}, {"frequency_cm-1": 330, "symmetry": "A2u (∥ c)", "relative_intensity": 6, "raman_active": false, "kinetic_energy": "Mg 49%, S 49%", "motion": "stretches Mg–S"}, {"frequency_cm-1": 358, "symmetry": "A1g", "relative_intensity": null, "raman_active": true, "kinetic_energy": "Mg 54%, S 46%", "motion": "stretches Mg–S"}]}, "structure": {"cell": {"a": 3.722, "c": 26.274}, "sites": [["Mg", "2a", 0, 0, 0], ["Mg", "4e", 0, 0, 0.2003], ["Mg", "4e", 0, 0, 0.3964], ["Se", "2b", 0, 0, 0.5], ["S", "4e", 0, 0, 0.1018], ["S", "4e", 0, 0, 0.2989]], "relaxed_in": "r²SCAN", "starting_structure": "a calculated one from the Alexandria database"}, "ground_state": {"method": "r²SCAN", "program": "dft", "energy_above_hull_meV_per_atom": 13, "magnetic_order": "none"}, "notes_on_the_results": {"notes": ["The Born charges, as means over directions and each element's atoms, are 2.33 for Mg, −2.18 for Se and −2.36 for S."]}, "run_times": {"this_property": ["r²SCAN DFPT Γ-point phonons, permittivity and Born charges with their ground state (10 atoms, 49 k-points, 49-point k-mesh for the density and further k-points of its own for the field's response): 23 s on 16 vCPUs (Intel Xeon)."]}}